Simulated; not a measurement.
{"formula": "KAlP2S6", "space_group": "Fdd2", "property": "relaxed structure and formation energy", "method": {"name": "r²SCAN+rVV10", "program": "dft"}, "notes": ["A learned potential took the relaxation's first steps, and DFT finished it. No distortion of lower symmetry was looked for, except any that an order of spins or orbitals brings, so the crystal may be unstable against one.", "The hull is built from a list of measured and predicted phases of these elements, in the same method. Most of those were relaxed by a learned potential and then loosely by DFT, which in a few left the potential's cell as it was.", "A label such as S1 counts that element's sites, in the structure's order.", "The formation energy is relative to bcc K, fcc Al, black P (measured enthalpies usually start from red P or else from white P, which lies higher) and orthorhombic S₈.", "The gap in r²SCAN+rVV10 is typically 20 to 30% too narrow, by our tests."], "values": {"formation_energy_eV_per_atom": -0.785, "energy_above_hull_meV_per_atom": 7, "cohesive_energy_eV_per_atom": 3.81, "band_gap_eV": 2.87, "gap_is_direct": false, "least_direct_gap_eV": 2.91, "density_g_per_cm3": 2.08, "volume_Å3_per_atom": 25.52, "magnetic_order": "none", "dimensions_of_bonding": 3, "is_polar": true, "nearest_neighbours_Å": {"P–S": 2.02, "Al–S": 2.39, "K–S": 3.06}, "neighbours": {"K": "6 S (2 at 3.06, 2 at 3.08 and 2 at 3.27 Å) [KS₆ octahedron, angles 72 to 121°]", "Al": "6 S (2 at 2.39, 2 at 2.44 and 2 at 2.50 Å) [AlS₆ octahedron, angles 81 to 100°]", "P": "3 S (1 at 2.02, 1 at 2.03 and 1 at 2.04 Å) and 1 P at 2.28 Å", "S1": "1 P at 2.02 Å, 1 Al at 2.50 Å (P–S–Al 85°) and 1 K at 3.27 Å", "S2": "1 P at 2.03 Å, 1 Al at 2.44 Å (P–S–Al 86°) and 1 K at 3.08 Å", "S3": "1 P at 2.04 Å, 1 Al at 2.39 Å (P–S–Al 107°) and 1 K at 3.06 Å"}, "lowest_mixture_of_other_formulas": [{"formula": "K2AlP2S7", "space_group": "C2/m", "share_of_atoms": 0.48, "formation_energy_eV_per_atom": -0.937, "structure_is_by_analogy": true}, {"formula": "Al4(P2S6)3", "space_group": "C2", "share_of_atoms": 0.28, "formation_energy_eV_per_atom": -0.632, "structure_is_from": "the Materials Project"}, {"formula": "KAlP2S7", "space_group": "C2", "share_of_atoms": 0.22, "formation_energy_eV_per_atom": -0.754, "structure_is_from": "OQMD"}, {"formula": "P", "share_of_atoms": 0.02}], "energy_above_that_mixture_meV_per_atom": 7}, "structure": {"cell": {"a": 9.008, "b": 10.78, "c": 21.023}, "sites": [["K", "8a", 0, 0, 0], ["Al", "8a", 0, 0, 0.3513], ["P", "16b", 0.1032, 0.439, 0.6903], ["S", "16b", 0.0111, 0.2297, 0.3666], ["S", "16b", 0.0478, 0.2581, 0.6784], ["S", "16b", 0.0528, 0.2247, 0.5267]], "relaxed_in": "r²SCAN+rVV10", "before_relaxation": {"source": "a guess, made by putting other elements into another crystal's structure, and relaxing or resizing it with learned potentials", "space_group": "Fdd2", "cell": {"a": 9.21, "b": 10.89, "c": 21.072}, "sites": [["K", "8a", 0, 0, 0], ["Al", "8a", 0, 0, 0.3563], ["P", "16b", 0.1016, 0.4394, 0.6939], ["S", "16b", 0.0144, 0.2281, 0.3705], ["S", "16b", 0.0506, 0.2592, 0.6829], ["S", "16b", 0.0587, 0.2265, 0.5302]]}}, "notes_on_the_results": {"notes": ["Through its 6 S, Al shares edges with 2 P, and corners with 2 P. Through its 3 S, P shares an edge with 1 Al, and a corner with 1 Al. That count leaves out K.", "Another structure of this formula, one from our own calculations in space group Fdd2 too but with its atoms arranged differently, lies 5 meV per atom below the crystal. That structure has a formation energy of −0.791 eV per atom and 25.5 Å³ per atom, and is listed with 20 atoms in its primitive cell. On its own mesh of k-points, that structure's gap is 3.0 eV in r²SCAN+rVV10.", "The relaxed crystal is itself among the listed phases, one built by analogy with a form of NaAlP₂S₆.", "No moments survive from a start with parallel spins.", "The band gap is indirect, from a point near k = (0.4, 0.39, 0) to Γ. The least direct gap lies at Γ. Here k is in the reciprocal axes of the conventional cell."], "on_the_method": {"known_error": "On compounds with a large volume per atom in our tests, it missed measured formation enthalpies by 0.06 eV per atom and volumes by 1.7% on average. Its competing phases and elements may have used any of our builds. Put on one zero, their energies agreed within 0.13 meV per atom in nine of ten, but about one magnetic run in fifty ended in another state."}}, "run_times": {"relaxation_and_ground_state": ["The learned potential PET-MAD, first guess at the structure, which DFT may not use (20 atoms): 15 s on 4 vCPUs (Intel Xeon).", "r²SCAN+rVV10 single point, 2 runs (20 atoms): 13 s (96 k-points) and 23 s (32 k-points, spin-polarised) on 16 vCPUs (Intel Xeon).", "r²SCAN+rVV10 relaxation (20 atoms, 32 k-points, 8 steps): 41 s on 16 vCPUs (Intel Xeon).", "r²SCAN+rVV10 single point with band energies, 3 runs (20 atoms, 32 k-points): from 12 s (bands at 15 k-points) to 15 s (bands at 28 k-points) on 16 vCPUs (Intel Xeon), summing to 40 s.", "Together these used 32 vCPU-minutes."]}}